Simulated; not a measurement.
{"material": "amorphous SiO₂/largely crystalline HfO₂ with an oxide layer of 50% Ba and 50% Li", "family": "dipole layers between amorphous silica and largely crystalline hafnia", "design": {"dopant": "Li", "codopant": "Ba", "share": 50}, "added_cations_1e14_per_cm2": {"Ba": 3.63, "Li": 3.63}, "method": "Learned potentials made this structure. NEP89 quenched the two films, and PET-MAD relaxed them, and then, with every mass set to 25 u, melted the middle of the stack at 5000 K, held it at 3200 K for 4.5 ps, cooled it to 1400 K in 9 ps and then to 100 K, and relaxed it. r²SCAN at 500 eV (PAW, Γ point, dipole correction) then relaxed it for up to 12 steps, towards 0.12 eV/Å. Atoms tagged 0 stayed where the potentials put them, and those tagged 2 moved as one body. The undoped stacks' and crystalline oxides' values were calculated beforehand in the DFT code, with the same PAW files. A threshold shift is the vacuum step of a blank, which is the same stack with a layer of HfO₂, less this stack's.", "check_against_measurements": "This method missed its check: for six elements, differences between mean shifts were 0.32 V off, where 0.25 was allowed and predicting no change gives 0.44. That supports a large change's direction, and not its size. The other quantities are unchecked. No measured shift was compared for Ba. No measured shift was compared for Li.", "limits": "There is no silicon channel, gate metal or fixed charge, and the layer was put at the interface by hand. The potentials have no explicit long-range electrostatics. PET-MAD's energies favour large dipoles more than r²SCAN's do, so it probably exaggerates differences between layers. The slab's free faces can set its gap. The melt's height is fixed by an assumed volume for each oxide, which the added thickness mostly repeats.", "note": "This is one small glass. Its step scatters from glass to glass by 0.6 to 1.2 V, depending on the layer, so only the mean of many is a prediction. A state's shares are as the DFT code divides it among the atoms, and another division would give other shares.", "zero_of_the_shifts": "The blank only adds HfO₂ to HfO₂, which should shift nothing, yet its vacuum step lies 0.26 ± 0.05 V from that of the stack with no layer, for an unknown cause. So the zero of these shifts is unsure by about that much, and those from the blank were mostly more negative than the measured ones.", "threshold_shift_of_all_cells_V": {"mean": -1.158, "standard_error": 0.077, "cells": 126, "mean_from_the_stack_with_no_layer": -0.893}, "r2SCAN": {"vacuum_step_hafnia_less_silica_eV": -0.907, "slab_gap_eV": 4.072, "highest_filled_state_shares": {"Si": 0.0, "O": 0.92, "Hf": 0.05, "Li": 0.0, "Ba": 0.03}, "lowest_empty_state_shares": {"Si": 0.0, "O": 0.39, "Hf": 0.61, "Li": 0.0, "Ba": 0.0}, "threshold_shift_V": -0.055, "largest_force_left_eV_per_angstrom": 0.421, "dopants": {"Ba": {"effective_coordination_number": 4.95, "oxygen_bond_angstrom": 2.685, "share_of_its_oxygens_on_Si": 0.21, "share_of_its_oxygens_on_Hf": 0.84}, "Li": {"effective_coordination_number": 2.67, "oxygen_bond_angstrom": 1.917, "share_of_its_oxygens_on_Si": 0.11, "share_of_its_oxygens_on_Hf": 0.89}}, "Si_O_Si_bridges": 46, "oxygens_on_one_Si": 4, "O_O_bonds": 0}, "structure_from_the_learned_potentials": {"cell_angstrom": [10.5, 10.5, 29.0], "elements": "Si O Si O O Si Si O Si O O O O Si O Si O O O O Si O Si O O Si Si Si O O O O Si O O Si O O O Si O O O Si O Si O O O O O O O Si Si O O O O O O O Si Si Si O Si O O Si O O Hf Hf Hf Hf Hf O O O Hf Hf O Hf Hf O O O O O O Hf O O O O O O Hf Hf O Hf O O O O O O Hf O O O Hf O Hf O Hf Hf O O O O O Hf O Hf O O O O O Hf Hf O Hf Hf O O O O O O O O O O Li Ba Ba O O Li Li O Ba Li O Ba", "tags": "11110010100100000000010111100001010100101010001010110011000111111111001122212222211122112112121211111212111212122212112122121212122112212111212211111111111111", "positions_angstrom": [[7.301, 4.843, 9.236], [7.099, 3.087, 12.193], [2.508, 1.618, 10.811], [9.475, 9.772, 12.551], [0.617, 8.298, 5.923], [5.634, 7.336, 8.603], [6.101, 4.253, 11.631], [6.863, 6.361, 9.053], [9.888, 8.468, 11.797], [8.092, 10.269, 7.999], [0.619, 5.64, 6.058], [4.807, 7.643, 9.909], [3.835, 1.949, 5.432], [0.667, 4.243, 6.888], [4.625, 6.351, 7.777], [8.202, 0.136, 6.404], [4.425, 3.103, 7.674], [7.179, 9.641, 5.592], [0.771, 4.534, 8.487], [8.822, 2.155, 8.633], [4.677, 1.736, 8.512], [6.095, 4.085, 10.019], [8.435, 2.931, 7.266], [2.678, 9.239, 9.691], [6.865, 5.603, 12.127], [2.992, 4.476, 11.425], [4.419, 0.193, 12.481], [1.352, 7.004, 6.518], [7.817, 1.752, 6.281], [5.42, 7.312, 5.431], [9.778, 3.491, 6.566], [0.137, 8.958, 10.423], [3.579, 0.453, 6.075], [7.391, 0.827, 13.431], [2.006, 3.444, 6.456], [3.74, 8.53, 10.674], [9.753, 10.49, 5.924], [1.272, 7.04, 8.152], [2.901, 7.665, 11.744], [5.799, 8.831, 5.997], [4.723, 9.491, 11.462], [2.869, 7.014, 5.97], [2.888, 0.722, 12.12], [7.788, 0.97, 9.047], [6.238, 1.427, 8.836], [0.658, 9.84, 6.42], [8.575, 4.944, 10.256], [2.009, 0.063, 5.866], [0.742, 6.358, 10.578], [0.725, 9.852, 8.029], [7.807, 0.853, 10.695], [5.391, 1.359, 11.944], [3.978, 0.544, 7.653], [3.627, 3.347, 6.278], [1.575, 6.751, 11.925], [1.26, 0.891, 10.085], [5.976, 8.555, 7.59], [4.214, 4.76, 5.679], [7.401, 4.099, 7.789], [2.181, 5.379, 12.549], [0.544, 7.663, 12.764], [3.787, 1.814, 9.855], [8.51, 5.728, 11.743], [1.45, 5.794, 9.243], [7.006, 1.455, 12.016], [4.506, 4.299, 12.015], [1.168, 9.842, 9.565], [9.457, 5.088, 12.847], [4.566, 9.791, 5.514], [4.319, 6.324, 6.174], [2.139, 3.101, 11.351], [2.858, 5.235, 9.953], [6.866, 4.394, 22.037], [9.453, 2.641, 23.136], [4.203, 9.643, 23.129], [2.84, 4.346, 17.902], [9.455, 9.64, 23.133], [8.306, 0.894, 23.561], [5.457, 6.142, 21.553], [2.735, 6.143, 21.748], [1.619, 4.394, 22.04], [5.409, 6.027, 19.349], [3.393, 4.624, 16.103], [0.298, 2.668, 19.478], [9.452, 6.139, 23.135], [5.497, 4.396, 23.512], [9.837, 9.016, 15.166], [1.431, 4.406, 19.935], [0.246, 7.896, 23.502], [3.531, 9.302, 18.599], [6.917, 2.637, 17.916], [1.619, 7.894, 22.032], [4.086, 2.573, 17.792], [8.305, 4.394, 23.564], [4.202, 0.985, 19.659], [0.246, 4.389, 23.51], [9.451, 4.116, 19.254], [1.408, 0.858, 19.922], [2.272, 7.887, 17.856], [2.778, 0.891, 18.125], [6.176, 10.124, 17.661], [6.868, 7.889, 22.034], [4.194, 4.368, 19.485], [2.732, 2.646, 21.752], [6.709, 0.864, 19.933], [8.835, 9.364, 18.461], [6.38, 5.842, 17.594], [0.208, 2.636, 21.554], [5.392, 2.671, 19.372], [7.987, 6.14, 21.742], [6.299, 7.899, 19.796], [5.454, 2.652, 21.552], [6.87, 0.894, 22.034], [2.732, 9.644, 21.74], [10.5, 9.819, 19.44], [5.495, 0.895, 23.501], [7.817, 0.714, 18.079], [5.302, 9.765, 19.41], [8.306, 7.886, 23.561], [10.271, 1.695, 14.207], [7.982, 2.645, 21.747], [3.056, 7.897, 23.559], [9.475, 1.184, 19.213], [4.203, 2.645, 23.138], [0.963, 7.88, 19.727], [1.617, 0.893, 22.034], [8.965, 6.413, 18.307], [3.056, 0.892, 23.56], [1.067, 9.768, 17.763], [0.205, 9.645, 21.548], [5.497, 7.894, 23.505], [9.087, 0.176, 14.32], [7.961, 4.574, 17.894], [3.055, 4.397, 23.569], [4.204, 6.144, 23.138], [0.048, 5.944, 19.382], [5.455, 9.639, 21.545], [8.589, 0.841, 16.26], [8.94, 4.237, 16.282], [6.703, 4.434, 19.891], [0.212, 6.139, 21.555], [1.244, 5.952, 17.783], [0.246, 0.889, 23.508], [7.979, 9.641, 21.752], [1.502, 2.651, 17.88], [2.415, 7.796, 15.935], [7.763, 7.826, 18.411], [4.631, 6.54, 15.508], [10.267, 6.347, 15.297], [8.749, 7.346, 11.544], [3.162, 0.589, 16.297], [9.648, 2.533, 15.848], [9.947, 3.275, 13.128], [3.782, 6.576, 18.255], [1.89, 9.948, 14.551], [9.82, 9.616, 16.816], [4.474, 10.29, 13.992], [5.291, 1.654, 15.591]]}, "structure_after_r2SCAN": {"cell_angstrom": [10.5, 10.5, 29.0], "elements": "Si O Si O O Si Si O Si O O O O Si O Si O O O O Si O Si O O Si Si Si O O O O Si O O Si O O O Si O O O Si O Si O O O O O O O Si Si O O O O O O O Si Si Si O Si O O Si O O Hf Hf Hf Hf Hf O O O Hf Hf O Hf Hf O O O O O O Hf O O O O O O Hf Hf O Hf O O O O O O Hf O O O Hf O Hf O Hf Hf O O O O O Hf O Hf O O O O O Hf Hf O Hf Hf O O O O O O O O O O Li Ba Ba O O Li Li O Ba Li O Ba", "tags": "11110010100100000000010111100001010100101010001010110011000111111111001122212222211122112112121211111212111212122212112122121212122112212111212211111111111111", "positions_angstrom": [[7.258, 4.832, 9.228], [6.767, 2.955, 12.15], [2.524, 1.593, 10.814], [9.374, 9.772, 12.637], [0.617, 8.298, 5.923], [5.634, 7.336, 8.603], [5.981, 4.25, 11.586], [6.863, 6.361, 9.053], [9.794, 8.509, 11.812], [8.092, 10.269, 7.999], [0.619, 5.64, 6.058], [4.87, 7.847, 9.901], [3.835, 1.949, 5.432], [0.667, 4.243, 6.888], [4.625, 6.351, 7.777], [8.202, 0.136, 6.404], [4.425, 3.103, 7.674], [7.179, 9.641, 5.592], [0.771, 4.534, 8.487], [8.822, 2.155, 8.633], [4.677, 1.736, 8.512], [6.004, 4.118, 9.972], [8.435, 2.931, 7.266], [2.655, 9.263, 9.813], [6.836, 5.534, 12.105], [2.875, 4.46, 11.425], [4.414, 0.074, 12.562], [1.352, 7.004, 6.518], [7.817, 1.752, 6.281], [5.42, 7.312, 5.431], [9.778, 3.491, 6.566], [0.054, 9.006, 10.436], [3.579, 0.453, 6.075], [7.366, 0.881, 13.421], [2.006, 3.444, 6.456], [3.645, 8.399, 10.759], [9.753, 10.49, 5.924], [1.272, 7.04, 8.152], [2.746, 7.308, 11.484], [5.799, 8.831, 5.997], [4.338, 9.076, 12.022], [2.869, 7.014, 5.97], [2.953, 0.738, 12.126], [7.788, 0.97, 9.047], [6.238, 1.427, 8.836], [0.658, 9.84, 6.42], [8.52, 4.907, 10.245], [2.009, 0.063, 5.866], [0.54, 6.265, 10.525], [0.725, 9.852, 8.029], [7.901, 0.857, 10.675], [5.49, 0.801, 11.636], [3.978, 0.544, 7.653], [3.627, 3.347, 6.278], [1.352, 6.62, 11.888], [1.263, 0.888, 10.092], [5.976, 8.555, 7.59], [4.214, 4.76, 5.679], [7.401, 4.099, 7.789], [1.938, 5.249, 12.545], [0.474, 7.676, 12.726], [3.79, 1.846, 9.858], [8.473, 5.729, 11.71], [1.39, 5.797, 9.244], [6.963, 1.336, 11.949], [4.394, 4.332, 11.99], [1.139, 9.841, 9.587], [9.49, 5.124, 12.751], [4.566, 9.791, 5.514], [4.319, 6.324, 6.174], [2.077, 3.049, 11.368], [2.766, 5.185, 9.948], [7.075, 5.165, 22.068], [9.663, 3.412, 23.167], [4.412, 10.414, 23.16], [3.107, 5.137, 17.935], [9.665, 10.412, 23.164], [8.516, 1.666, 23.592], [5.666, 6.913, 21.584], [2.945, 6.914, 21.779], [1.829, 5.165, 22.071], [5.652, 6.801, 19.395], [3.606, 5.491, 16.153], [0.536, 3.454, 19.496], [9.662, 6.911, 23.166], [5.706, 5.168, 23.543], [10.012, 9.5, 15.282], [1.654, 5.181, 19.973], [0.456, 8.667, 23.533], [3.742, 10.095, 18.678], [7.184, 3.385, 17.94], [1.829, 8.666, 22.063], [4.356, 3.34, 17.803], [8.515, 5.165, 23.595], [4.453, 1.773, 19.716], [0.456, 5.16, 23.541], [9.685, 4.889, 19.26], [1.632, 1.637, 19.941], [2.498, 8.666, 17.95], [3.048, 1.722, 18.194], [6.36, 10.869, 17.682], [7.078, 8.66, 22.065], [4.454, 5.134, 19.514], [2.942, 3.417, 21.783], [6.963, 1.614, 19.937], [9.019, 10.118, 18.547], [6.635, 6.642, 17.639], [0.418, 3.407, 21.585], [5.653, 3.439, 19.386], [8.196, 6.911, 21.773], [6.54, 8.672, 19.846], [5.663, 3.423, 21.584], [7.079, 1.665, 22.065], [2.942, 10.416, 21.772], [10.719, 10.608, 19.46], [5.705, 1.666, 23.532], [8.038, 1.451, 18.054], [5.527, 10.526, 19.454], [8.516, 8.658, 23.592], [10.33, 1.976, 14.032], [8.191, 3.417, 21.778], [3.266, 8.669, 23.59], [9.755, 1.971, 19.049], [4.413, 3.416, 23.169], [1.182, 8.65, 19.769], [1.826, 1.665, 22.065], [9.246, 7.164, 18.25], [3.265, 1.663, 23.591], [1.237, 10.47, 17.773], [0.414, 10.416, 21.579], [5.706, 8.665, 23.536], [9.147, 0.482, 14.299], [8.186, 5.321, 17.913], [3.265, 5.168, 23.6], [4.414, 6.916, 23.169], [0.275, 6.707, 19.417], [5.665, 10.411, 21.576], [8.539, 1.433, 16.117], [9.092, 4.896, 16.279], [6.954, 5.203, 19.912], [0.421, 6.91, 21.586], [1.495, 6.704, 17.846], [0.456, 1.66, 23.539], [8.188, 10.412, 21.783], [1.776, 3.446, 17.928], [2.611, 8.541, 16.039], [7.987, 8.539, 18.452], [4.89, 7.46, 15.604], [10.627, 6.902, 15.467], [8.665, 7.369, 11.524], [3.406, 1.292, 16.383], [9.435, 3.148, 15.51], [10.405, 3.493, 12.846], [4.035, 7.376, 18.325], [1.984, 10.704, 14.787], [10.01, 10.087, 16.931], [4.584, 10.627, 14.112], [5.598, 2.062, 15.564]]}, "run_times": ["melt and quench of 2 cells with the learned potential PET-MAD, 64 runs (158 atoms): 1,966 to 4,964 s each on 4 vCPUs (AMD EPYC, Intel Xeon).", "r²SCAN relaxation, 126 runs (158 atoms): 101 to 1,729 s each on 16 vCPUs (AMD EPYC, Intel Xeon).", "HSE06 single point, 4 runs (158 atoms): 410 to 620 s each on 16 vCPUs (AMD EPYC)."]}